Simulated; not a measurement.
{"formula": "MgGeP2", "space_group": "I-42d", "property": "point defect", "of": {"defect": "Ge on P's site"}, "method": {"name": "r²SCAN supercell at one k-point, searched from several starting structures in PBEsol, corrected for its size, and set against HSE06's band edges", "program": "VASP 6.6.1, with our DFT code for the band edges and the permittivity, and pydefect 0.10.1 for the correction", "known_error": "This sort of defect wasn't checked systematically, but donors' levels deeper than 0.1 eV were 0.4 eV from measured ones on average, and anion vacancies' 0.6 eV; formation energies were 0.5 eV off for Schottky and Frenkel pairs, nearly all in halides, and a like calculation of neutral oxygen vacancies was 0.8 eV off."}, "notes": ["Charges from +3 to −1 were calculated, in a supercell of 48 atoms whose images lie 10.5 Å apart. There, at one mean-value k-point, away from Γ, VASP relaxed 17 defect structures with PBEsol, and then, with r²SCAN, the best at each charge that the defect held. A relaxation stops, often at its first step in the second functional, once it is predicted to gain under 4 meV more in the first or 8 meV in the second, and that gain is counted. One that runs out of steps may have up to 50 meV left. The size correction (after Kumagai and Oba) uses a static permittivity of 10.4 to 11.0 by axis.", "Only the nearest neighbours are listed, so longer bonds may be left out.", "The remaining notes are on the crystal's structure and ground state.", "The gap in r²SCAN is typically 20 to 30% too narrow, by our tests."], "caution": "Some of these results are doubtful; see the notes after them.", "values": {"host_band_gap_eV": 2.11, "stable_charges": [1, 0, -1], "transition_levels": [{"charges": "+1/0", "above_valence_band_eV": 0.29, "below_conduction_band_eV": 1.82}, {"charges": "0/-1", "above_valence_band_eV": 1.04, "below_conduction_band_eV": 1.07}], "formation_energy_with_fermi_level_at_valence_band_top_eV": {"+2": 1.45, "+1": 1.26, "0": 1.54, "-1": 2.59}, "formation_energy_with_fermi_level_in_mid_gap_eV": 1.53, "growth_for_these_energies": {"favours_the_defect": "most", "chemical_potentials_from_elements_at_0_K_eV": {"Ge": 0.0, "P": -0.19}, "in_equilibrium_with": ["elemental Ge", "solid Mg₃P₂ from the Materials Project", "solid MgP₄ from the Materials Project"]}, "unpaired_electrons": {"+1": 0, "0": 1, "-1": 0}, "capture_of_a_carrier": {"charge_before": 0, "captures": "electron", "zero_phonon_line_eV": 1.07, "relaxation_energy_eV": 0.25, "mean_phonon_energy_meV": 31, "huang_rhys_factor": 7.9, "classical_barrier_to_nonradiative_capture_eV": 0.68, "emission_peak_if_radiative_eV": 0.82, "emission_width_at_300_K_eV": 0.28}}, "structure": {"cell": {"a": 5.765, "c": 10.616}, "sites": [["Mg", "4a", 0, 0, 0], ["Ge", "4b", 0, 0, 0.5], ["P", "8d", 0.2804, 0.25, 0.125]], "relaxed_in": "r²SCAN", "starting_structure": "a calculated one from the Materials Project"}, "ground_state": {"method": "r²SCAN", "program": "our DFT code", "energy_above_hull_meV_per_atom": 4, "magnetic_order": "none"}, "notes_on_the_results": {"notes": ["Aligned by the mean electrostatic potential, HSE06's valence-band top lies 0.28 eV below r²SCAN's, and its conduction-band bottom 0.09 eV above r²SCAN's, whose gap is 1.74 eV with the supercell's settings. Unless it is said below, a deep level stays put while those edges move, so its depth changes by that edge's shift.", "At a charge of −1, it has 2 Ge at 2.39 Å and 2 Mg at 2.56 Å, where P had 2 Ge at 2.33 Å and 2 Mg at 2.54 Å. At a charge of 0, with one unpaired electron and 57% of the atoms' spin on one Ge, it has 2 Ge at 2.42 Å and 2 Mg at 2.63 to 2.71 Å, where P had 2 Ge at 2.33 Å and 2 Mg at 2.54 Å. At a charge of +1, it has 2 Ge at 2.40 to 2.48 Å, 1 P at 2.62 Å and 1 Mg at 2.65 Å, where P had 2 Ge at 2.33 Å and 2 Mg at 2.54 Å (of which 1 Mg is now 3.52 Å away), and lies 0.8 Å off the site.", "At a charge of +3 it or the atoms near it can rearrange, but the best such structure that was found misses being stable by 0.76 eV where it comes nearest: it has 1 P at 2.41 Å and 2 Ge at 2.51 to 2.85 Å, where P had 2 Ge at 2.33 Å and 2 Mg at 2.54 Å (of which 2 Mg are now 3.00 to 4.31 Å away), and lies 1.5 Å off the site.", "These energies put the crystal 4 meV per atom above its competing phases of other formulas, which is within the functional's error, so it is taken as level with them, which narrows the chemical potentials' range or fixes them.", "At a charge of 0 the defect can capture an electron from the conduction-band bottom, which frees 1.07 eV. The atoms then move, by 1.8 amu^½ Å in mass-weighted distance, and give 0.25 eV to phonons, so the emission peaks at 0.82 eV. Of that relaxation, 0.05 eV is the correction for the cell's size, mostly for the ions' polarisation beyond it. The motion and its forces are only those within the cell. By the forces that set off that motion, the phonons' mean energy is 31 meV, and so the Huang–Rhys factor is 7.9. That makes the band 0.21 eV wide at half its height in the cold, and 0.28 eV at 300 K. The two states' parabolas cross 0.68 eV up, which is the classical barrier to capture without light. Any error in HSE06's gap passes into these energies. Stiff modes rule the phonons' mean energy, so the Huang–Rhys factor is a lower bound. In our tests in GaN, this method's emission peaks were 0.15 to 0.9 eV too low.", "These numbers aren't settled, and are only for information. With the Fermi level at the valence-band top, the formation energy came out at 2.02 eV at a charge of +3."]}, "run_times": {"this_property": ["Our DFT code, r²SCAN single point (8 atoms, 75 k-points): 6 s on 4 vCPUs (AMD EPYC).", "Our DFT code, HSE06 single point with band energies (8 atoms, 75 k-points, bands at 2 k-points): 31 s on 16 vCPUs (AMD EPYC).", "Our DFT code, r²SCAN single point with band energies (8 atoms, 5×5×5 k-mesh, bands at 4 k-points): 6 s on 4 vCPUs (AMD EPYC).", "Our DFT code, r²SCAN DFPT Γ-point phonons, permittivity and Born charges with their ground state (8 atoms, 5×5×5 k-mesh, further k-points of its own for the field's response): 55 s on 4 vCPUs (AMD EPYC 9R45).", "pydefect, finite-size charge corrections, 27 runs: 2 to 3 s each on 4 vCPUs, summing to 57 s.", "Its runs, timed or not, include those on the perfect crystal, and any on an element, but not those behind its hull of competing phases."]}}